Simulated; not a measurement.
{"material": "amorphous SiO₂/largely crystalline HfO₂ with an oxide layer of Be, at 3.6×10¹⁴ cations/cm²", "family": "thinner and thicker dipole layers between amorphous silica and largely crystalline hafnia", "design": {"dopant": "Be", "codopant": null, "share": 50, "cations": 4}, "added_cations_1e14_per_cm2": {"Be": 3.63}, "method": "Learned potentials made this structure. NEP89 quenched the two films, and PET-MAD relaxed them, and then, with every mass set to 25 u, melted the middle of the stack at 5000 K, held it at 3200 K for 4.5 ps, cooled it to 1400 K in 9 ps and then to 100 K, and relaxed it. r²SCAN at 500 eV (PAW, Γ point, dipole correction) then relaxed it for up to 12 steps, towards 0.12 eV/Å. Atoms tagged 0 stayed where the potentials put them, and those tagged 2 moved as one body. The undoped stacks' and crystalline oxides' values were calculated beforehand in the DFT code, with the same PAW files. A threshold shift is the vacuum step of a blank, which is the same stack with a layer of HfO₂, less this stack's. The blank's layer has as many cations as this one. What HSE06 adds to the blank is taken from a blank with eight. No cell was tested for whether bonds still join the silica to the hafnia.", "check_against_measurements": "At this dose the method failed its check. With La, Al and Y, mean shifts from the blank were 0.165 V off, where predicting no shift gives 0.166, though the three came out in the measured order. From the stack with no layer, which wasn't the check's zero, they were 0.05 V off. The measured values were interpolated or scaled from other doses, and the other elements and quantities are unchecked at this one. No measured shift was compared for Be.", "limits": "There is no silicon channel, gate metal or fixed charge, and the layer was put at the interface by hand. The potentials have no explicit long-range electrostatics. PET-MAD's energies favour large dipoles more than r²SCAN's do, so it probably exaggerates differences between layers. The slab's free faces can set its gap. The melt's height is fixed by an assumed volume for each oxide, which the added thickness mostly repeats.", "note": "This is one small glass. Its step scatters from glass to glass by 0.6 to 1.2 V, depending on the layer, so only the mean of many is a prediction. A state's shares are as the DFT code divides it among the atoms, and another division would give other shares.", "zero_of_the_shifts": "The blank only adds HfO₂ to HfO₂, which should shift nothing, yet its vacuum step lies 0.21 ± 0.05 V from that of the stack with no layer, for an unknown cause. So the zero of these shifts is unsure by about that much, and those from the blank were mostly more negative than the measured ones.", "threshold_shift_of_all_cells_V": {"mean": 0.007, "standard_error": 0.064, "cells": 128, "mean_from_the_stack_with_no_layer": 0.22}, "r2SCAN": {"vacuum_step_hafnia_less_silica_eV": -1.035, "slab_gap_eV": 3.992, "highest_filled_state_shares": {"O": 0.93, "Si": 0.05, "Hf": 0.0, "Be": 0.02}, "lowest_empty_state_shares": {"O": 0.39, "Si": 0.0, "Hf": 0.61, "Be": 0.0}, "threshold_shift_V": -0.834, "largest_force_left_eV_per_angstrom": 0.082, "dopants": {"Be": {"effective_coordination_number": 2.95, "oxygen_bond_angstrom": 1.538, "share_of_its_oxygens_on_Si": 0.82, "share_of_its_oxygens_on_Hf": 0.64}}, "Si_O_Si_bridges": 40, "oxygens_on_one_Si": 16, "O_O_bonds": 0}, "structure_from_the_learned_potentials": {"cell_angstrom": [10.5, 10.5, 27.0], "elements": "O O O O Si O O Si Si Si O O Si O O O O Si Si O O O O O Si Si O Si O O O O O Si Si Si O Si Si Si Si O O O O O O Si O O O O O O O O O O Si Si Si O O Si O O Si O O O Si O O O Hf O O Hf O O O Hf O O Hf O Hf Hf O O O O Hf Hf Hf O O O Hf Hf O O O O O O O Hf Hf Hf Hf O O Hf Hf O O O O Hf O O Hf Hf O Hf O Hf O O O Hf O O O O O O Hf O O O O O Be O Be Be O O O Be", "tags": "01001011111001110110111010011010100000000111001001101010000100000110111021211212122221222112111221122222221111111222111112112112121212122222121111111111", "positions_angstrom": [[6.782, 2.084, 7.425], [9.643, 8.085, 10.393], [2.41, 1.189, 8.222], [6.141, 0.869, 5.185], [1.887, 7.155, 14.866], [6.708, 7.78, 6.454], [5.475, 6.928, 12.3], [0.026, 2.028, 10.735], [10.197, 4.979, 9.772], [5.489, 7.288, 10.772], [1.605, 6.409, 13.457], [4.824, 8.987, 5.306], [7.979, 6.825, 6.872], [2.82, 2.63, 12.398], [4.788, 6.2, 9.727], [8.732, 5.604, 10.019], [10.348, 5.186, 8.107], [2.439, 0.416, 9.62], [8.451, 7.185, 9.745], [9.706, 1.882, 7.827], [1.395, 1.251, 10.504], [8.357, 9.439, 12.221], [10.33, 3.39, 9.973], [5.014, 4.557, 7.622], [5.139, 10.402, 10.844], [10.426, 5.354, 6.492], [1.465, 5.712, 6.04], [0.21, 5.897, 12.766], [2.104, 9.374, 9.28], [2.702, 5.34, 8.317], [0.492, 5.465, 11.185], [10.083, 3.88, 5.935], [0.079, 2.02, 12.372], [9.359, 0.531, 8.662], [7.016, 2.098, 5.812], [4.957, 0.007, 5.913], [5.346, 5.989, 5.363], [6.513, 0.741, 8.282], [1.21, 9.049, 7.945], [5.143, 7.518, 5.973], [9.977, 2.309, 6.281], [7.013, 7.496, 10.28], [0.393, 9.535, 12.372], [10.0, 4.928, 13.884], [9.336, 6.486, 5.996], [7.905, 10.429, 8.3], [3.71, 0.567, 10.534], [2.366, 6.455, 7.19], [0.948, 1.643, 5.946], [4.958, 8.84, 10.554], [6.125, 0.803, 9.858], [7.331, 5.355, 7.061], [9.7, 7.175, 12.807], [8.602, 1.874, 5.472], [3.915, 3.686, 10.01], [1.222, 7.476, 7.736], [6.362, 3.542, 5.412], [3.753, 7.246, 6.836], [2.174, 0.802, 6.626], [5.97, 4.006, 15.361], [5.979, 4.816, 6.342], [10.334, 9.829, 8.221], [5.356, 10.391, 7.511], [4.13, 4.898, 8.938], [1.809, 9.721, 6.598], [5.665, 5.042, 14.244], [3.916, 3.65, 11.658], [3.577, 0.885, 5.806], [9.379, 0.975, 10.24], [5.245, 2.873, 12.235], [9.659, 8.534, 11.953], [8.545, 7.534, 8.191], [7.614, 5.555, 19.988], [7.863, 1.238, 16.39], [2.362, 6.674, 20.285], [4.984, 4.257, 16.702], [3.227, 6.644, 15.638], [9.364, 1.423, 20.286], [6.521, 9.229, 16.787], [7.612, 8.081, 19.796], [0.751, 1.663, 16.192], [4.112, 4.091, 21.385], [4.104, 2.834, 19.802], [5.863, 8.047, 21.748], [2.362, 1.426, 20.286], [0.556, 6.814, 15.87], [5.864, 6.673, 20.28], [4.112, 9.34, 21.383], [2.365, 5.24, 21.815], [7.972, 6.816, 15.87], [2.111, 0.621, 13.705], [0.61, 8.081, 19.799], [7.526, 7.742, 17.552], [9.749, 0.28, 16.608], [5.882, 0.436, 16.258], [5.866, 5.239, 21.809], [0.611, 2.832, 19.804], [7.719, 1.863, 12.74], [4.197, 1.663, 13.764], [5.864, 1.423, 20.285], [9.364, 2.796, 21.757], [2.36, 8.047, 21.754], [5.863, 10.487, 21.811], [2.364, 10.489, 21.813], [4.112, 0.308, 19.993], [7.612, 2.831, 19.801], [3.232, 2.234, 15.561], [9.305, 5.459, 15.694], [7.891, 2.803, 17.599], [3.973, 2.578, 17.542], [0.475, 7.908, 17.712], [4.477, 10.492, 14.815], [1.133, 9.689, 16.975], [0.613, 9.336, 21.384], [7.614, 9.336, 21.382], [9.364, 10.486, 21.813], [7.496, 4.082, 15.998], [9.526, 1.71, 18.201], [5.732, 6.68, 18.06], [9.101, 0.595, 12.957], [9.383, 6.681, 18.156], [7.614, 0.306, 19.995], [0.855, 3.023, 17.7], [3.875, 5.956, 17.364], [9.362, 8.044, 21.751], [2.508, 0.302, 15.916], [9.207, 9.087, 17.523], [7.615, 4.089, 21.381], [5.975, 1.964, 17.965], [9.362, 5.238, 21.811], [4.11, 0.459, 17.203], [0.614, 4.088, 21.388], [2.564, 4.196, 17.616], [5.862, 2.799, 21.753], [3.784, 5.048, 12.333], [0.614, 0.305, 19.994], [0.615, 5.553, 19.995], [2.362, 2.798, 21.758], [9.365, 6.672, 20.282], [4.104, 8.083, 19.799], [9.559, 10.466, 14.716], [4.112, 5.557, 19.994], [5.731, 2.393, 15.002], [2.272, 6.895, 18.172], [4.969, 5.72, 13.042], [1.992, 8.776, 14.606], [6.361, 1.802, 12.176], [1.477, 9.678, 13.457], [9.694, 4.077, 17.149], [2.276, 1.649, 18.224], [5.5, 0.439, 12.332], [1.61, 1.744, 12.724]]}, "structure_after_r2SCAN": {"cell_angstrom": [10.5, 10.5, 27.0], "elements": "O O O O Si O O Si Si Si O O Si O O O O Si Si O O O O O Si Si O Si O O O O O Si Si Si O Si Si Si Si O O O O O O Si O O O O O O O O O O Si Si Si O O Si O O Si O O O Si O O O Hf O O Hf O O O Hf O O Hf O Hf Hf O O O O Hf Hf Hf O O O Hf Hf O O O O O O O Hf Hf Hf Hf O O Hf Hf O O O O Hf O O Hf Hf O Hf O Hf O O O Hf O O O O O O Hf O O O O O Be O Be Be O O O Be", "tags": "01001011111001110110111010011010100000000111001001101010000100000110111021211212122221222112111221122222221111111222111112112112121212122222121111111111", "positions_angstrom": [[6.782, 2.084, 7.425], [9.638, 8.024, 10.348], [2.41, 1.189, 8.222], [6.141, 0.869, 5.185], [1.827, 7.133, 14.708], [6.708, 7.78, 6.454], [5.374, 7.009, 12.274], [-0.004, 2.039, 10.714], [10.135, 4.964, 9.738], [5.456, 7.314, 10.736], [1.555, 6.389, 13.304], [4.824, 8.987, 5.306], [7.979, 6.825, 6.872], [2.713, 2.686, 12.354], [4.789, 6.2, 9.703], [8.656, 5.562, 9.97], [10.348, 5.186, 8.107], [2.422, 0.418, 9.622], [8.416, 7.154, 9.731], [9.706, 1.882, 7.827], [1.352, 1.267, 10.448], [8.286, 9.41, 12.1], [10.258, 3.378, 9.939], [5.014, 4.557, 7.622], [5.125, 10.405, 10.811], [10.426, 5.354, 6.492], [1.465, 5.712, 6.04], [0.136, 5.878, 12.686], [2.108, 9.375, 9.276], [2.702, 5.34, 8.317], [0.437, 5.464, 11.111], [10.083, 3.88, 5.935], [0.024, 2.046, 12.342], [9.359, 0.531, 8.662], [7.016, 2.098, 5.812], [4.957, 0.007, 5.913], [5.346, 5.989, 5.363], [6.513, 0.741, 8.282], [1.21, 9.049, 7.945], [5.143, 7.518, 5.973], [9.977, 2.309, 6.281], [6.992, 7.489, 10.281], [0.336, 9.525, 12.246], [9.943, 4.892, 13.788], [9.336, 6.486, 5.996], [7.905, 10.429, 8.3], [3.67, 0.563, 10.578], [2.366, 6.455, 7.19], [0.948, 1.643, 5.946], [4.943, 8.861, 10.452], [6.085, 0.84, 9.838], [7.331, 5.355, 7.061], [9.634, 7.162, 12.76], [8.602, 1.874, 5.472], [3.875, 3.669, 9.969], [1.222, 7.476, 7.736], [6.362, 3.542, 5.412], [3.753, 7.246, 6.836], [2.174, 0.802, 6.626], [5.885, 3.96, 15.2], [5.979, 4.816, 6.342], [10.334, 9.829, 8.221], [5.356, 10.391, 7.511], [4.13, 4.898, 8.938], [1.809, 9.721, 6.598], [5.604, 5.032, 14.115], [3.845, 3.661, 11.614], [3.577, 0.885, 5.806], [9.349, 0.967, 10.246], [5.151, 2.838, 12.16], [9.604, 8.511, 11.888], [8.545, 7.534, 8.191], [7.511, 5.427, 19.767], [7.779, 1.158, 16.156], [2.259, 6.546, 20.064], [4.885, 4.183, 16.529], [3.164, 6.596, 15.461], [9.261, 1.294, 20.065], [6.41, 9.151, 16.645], [7.509, 7.953, 19.575], [0.644, 1.56, 15.978], [4.009, 3.962, 21.164], [4.001, 2.706, 19.581], [5.76, 7.918, 21.527], [2.259, 1.297, 20.065], [0.49, 6.779, 15.685], [5.761, 6.544, 20.059], [4.009, 9.211, 21.162], [2.262, 5.112, 21.594], [7.863, 6.761, 15.646], [2.041, 0.6, 13.575], [0.506, 7.952, 19.578], [7.417, 7.646, 17.34], [9.647, 0.172, 16.415], [5.799, 0.343, 16.072], [5.763, 5.11, 21.587], [0.507, 2.703, 19.583], [7.684, 1.903, 12.64], [4.1, 1.589, 13.631], [5.76, 1.295, 20.064], [9.26, 2.667, 21.535], [2.257, 7.919, 21.533], [5.76, 10.359, 21.59], [2.261, 10.361, 21.591], [4.009, 0.18, 19.772], [7.509, 2.703, 19.58], [3.132, 2.174, 15.415], [9.219, 5.42, 15.589], [7.812, 2.699, 17.386], [3.894, 2.492, 17.352], [0.376, 7.825, 17.515], [4.376, 10.416, 14.659], [1.029, 9.601, 16.821], [0.509, 9.208, 21.162], [7.51, 9.207, 21.16], [9.26, 10.357, 21.592], [7.404, 4.028, 15.844], [9.431, 1.591, 17.991], [5.645, 6.568, 17.858], [9.024, 0.579, 12.804], [9.288, 6.542, 17.895], [7.51, 0.178, 19.773], [0.77, 2.922, 17.489], [3.772, 5.87, 17.183], [9.259, 7.916, 21.53], [2.409, 0.236, 15.801], [9.103, 8.982, 17.34], [7.511, 3.961, 21.16], [5.898, 1.866, 17.755], [9.259, 5.11, 21.589], [4.04, 0.384, 17.039], [0.51, 3.959, 21.166], [2.468, 4.102, 17.442], [5.759, 2.67, 21.532], [3.737, 5.081, 12.237], [0.51, 0.176, 19.772], [0.512, 5.425, 19.773], [2.258, 2.67, 21.537], [9.262, 6.544, 20.06], [4.001, 7.955, 19.578], [9.467, 10.351, 14.529], [4.009, 5.429, 19.772], [5.627, 2.35, 14.839], [2.16, 6.787, 17.968], [4.896, 5.761, 12.965], [1.927, 8.752, 14.462], [6.312, 1.821, 12.127], [1.415, 9.667, 13.322], [9.603, 3.956, 16.97], [2.173, 1.52, 17.986], [5.514, 0.42, 12.294], [1.523, 1.806, 12.739]]}, "run_times": ["melt and quench of 2 cells with the learned potential PET-MAD, 64 runs (152 atoms): 2,042 to 4,110 s each on 4 vCPUs (AMD EPYC, Intel Xeon).", "r²SCAN relaxation, 128 runs (152 atoms): 95 to 919 s each on 16 vCPUs (AMD EPYC, Intel Xeon).", "HSE06 single point, 4 runs (152 atoms): 384 to 696 s each on 16 vCPUs (AMD EPYC, Intel Xeon)."]}